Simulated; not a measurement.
{"formula": "BaTiO3", "space_group": "R3m", "property": "a dopant's or impurity's charge states, levels and formation energy", "of": {"defect": "interstitial Pd"}, "series": ["Guests between the atoms in BaTiO3 (R3m)", "Pd between the atoms in different crystals"], "results": {"r²SCAN": {"method": {"name": "r²SCAN supercell at one k-point, searched from several starting structures in PBEsol, corrected for its size, and set against HSE06's band edges, with the energies of the states that are stable or nearly so from a larger supercell of 130 atoms", "program": "VASP 6.6.1 for the supercells and the alignment of the band edges, and our DFT code for the host's permittivities, gap in HSE06 and competing phases, with our own scripts for the search, the relaxations and the size correction", "known_error": "As it's run here, against 10 measured levels of interstitials (all in Si or Ge), this method was 0.08 eV off on average, or 7% of the gap (18% at worst), where guessing mid-gap is 27% off. Any that it didn't find in the gap (2) count as at its edge. That passed our mark. As it's run here, against 33 measured levels of 4d and 5d metals on a site (21 in Si or Ge), this method was 0.18 eV off on average, or 14% of the gap (35% at worst), and mostly too high, where guessing mid-gap is 26% off. Any that it didn't find in the gap (5) count as at its edge. That passed our mark. The tests of the method as it's run here weren't blind: the calculation, and our rules for which values count, were refined after results on those cases had been seen, though nothing was fitted to them. Formation energies were checked only for 8 interstitial 3d metals in Si, and were 0.43 eV (16%) from measured ones on average, and mostly too low.", "formation_energies": "They are VASP's, all lowered by 0.50 eV, which is our DFT code's difference from it on single points at a charge of +2, each with its own elements. That is because VASP's PAW files here are lighter. The codes' difference can change with the guest's valence and bonds, so at another charge most of that shift may not apply."}, "values": {"host_band_gap_in_HSE06_eV": 3.96, "stable_charges": [4, 3, 2, 1, 0], "further_charges_may_be_stable": true, "transition_levels": [{"charges": "+4/+3", "above_valence_band_eV": 0.51, "below_conduction_band_eV": 3.45}, {"charges": "+3/+2", "above_valence_band_eV": 0.59, "below_conduction_band_eV": 3.37}, {"charges": "+2/+1", "above_valence_band_eV": 3.02, "below_conduction_band_eV": 0.94}, {"charges": "+1/0", "above_valence_band_eV": 3.08, "below_conduction_band_eV": 0.88}], "formation_energy_with_fermi_level_at_valence_band_top_eV": {"+4": -1.49, "+3": -0.98, "+2": -0.39, "+1": 2.63, "0": 5.71}, "formation_energy_with_fermi_level_in_mid_gap_eV": 3.57, "growth_for_these_energies": {"favours_the_defect": "most", "chemical_potentials_from_elements_at_0_K_eV": {"Pd": 0.0}, "in_equilibrium_with": ["elemental Pd"]}, "unpaired_electrons": {"+4": 2, "+3": 1, "+2": 0, "+1": 1, "0": 0}, "capture_of_a_carrier": {"charge_before": 1, "captures": "hole", "zero_phonon_line_eV": 3.02, "relaxation_energy_eV": 1.2, "mean_phonon_energy_meV": 61, "huang_rhys_factor": 19.5, "classical_barrier_to_nonradiative_capture_eV": 0.7, "emission_peak_if_radiative_eV": 1.82, "emission_width_at_300_K_eV": 0.7}}, "bader_charges": {"method": "Bader's partition of r²SCAN's density in our DFT code, on VASP's structures and spins, in units of e. They are usually much smaller than formal charges.", "by_the_cell's_charge": {"+4": {"guest": 1.04, "nearest_neighbours": [{"element": "O", "count": 4, "mean_charge": -1.06, "in_the_perfect_crystal": -1.29}]}, "+3": {"guest": 0.94, "nearest_neighbours": [{"element": "O", "count": 4, "mean_charge": -1.13, "in_the_perfect_crystal": -1.29}]}, "+2": {"guest": 0.78, "nearest_neighbours": [{"element": "O", "count": 4, "mean_charge": -1.19, "in_the_perfect_crystal": -1.29}]}, "+1": {"guest": 0.49, "nearest_neighbours": [{"element": "Ba", "count": 2, "mean_charge": 1.48, "in_the_perfect_crystal": 1.58}, {"element": "O", "count": 4, "mean_charge": -1.23, "in_the_perfect_crystal": -1.29}]}, "0": {"guest": 0.16, "nearest_neighbours": [{"element": "Ti", "count": 1, "mean_charge": 2.15, "in_the_perfect_crystal": 2.3}, {"element": "O", "count": 2, "mean_charge": -1.18, "in_the_perfect_crystal": -1.29}]}}}, "second_code": {"method": "Our DFT code repeated the stable states in r²SCAN as single points on VASP's structures and spins, with its own PAW files and its own energies of the elements. It then searched each for a lower electronic state, with the spin free and the atoms held. The structures, the band edges, any change in a larger supercell and any hydrogen-like estimate are taken from the first calculation, so those aren't checked.", "levels_above_valence_band": {"(+4/+3)": {"VASP_eV": 0.51, "dft_eV": 0.56, "difference_as_percent_of_the_gap": 1.2}, "(+3/+2)": {"VASP_eV": 0.59, "dft_eV": 0.61, "difference_as_percent_of_the_gap": 0.5}, "(+2/+1)": {"VASP_eV": 3.02, "dft_eV": 3.01, "difference_as_percent_of_the_gap": -0.3}, "(+1/0)": {"VASP_eV": 3.08, "dft_eV": 3.08, "difference_as_percent_of_the_gap": 0.2}}, "formation_energy_from_the_elements_in_mid_gap": {"dft_eV": 3.57, "difference_as_percent": -12.3}, "search_by_charge": {"+4": "It found no state more than 0.05 eV lower.", "+3": "It found no state more than 0.05 eV lower.", "+2": "It found no state more than 0.05 eV lower.", "+1": "It found no state more than 0.05 eV lower.", "0": "It found no state more than 0.05 eV lower."}}, "g0w0": {"method": "Our DFT code ran G₀W₀ from r²SCAN, without spin–orbit coupling, on the host's own cell, with a k-mesh of 4×4×4, and on the defect's closed shells, with the supercell's 60 sites and one k-point. A closed shell's quasiparticle gives the level with the atoms held, and our own code corrects that for the cell's size, taking its charge as a point. VASP's energy of the relaxation that follows is added where an electron leaves, and subtracted where one arrives. A level that takes several electrons at once is the mean of its steps. These levels weren't converged in the cell's size or checked against measurements, and a d or f level can depend strongly on the functional from which G₀W₀ starts.", "host's_gap_eV": 4.08, "levels": {"(+3/+2)": {"r²SCAN's_level_as_percent_of_HSE06's_gap": 15, "G₀W₀'s_level_above_its_valence_band_eV": 0.18, "as_percent_of_its_gap": 4, "steps": [{"from_charge": 2, "to_charge": 3, "G₀W₀'s_level_with_the_atoms_held_eV": -0.14, "r²SCAN's_relaxation_energy_eV": 0.45, "change_in_a_larger_supercell_eV": -0.14}]}, "(+1/0)": {"r²SCAN's_level_as_percent_of_HSE06's_gap": 78, "G₀W₀'s_level_above_its_valence_band_eV": 2.93, "as_percent_of_its_gap": 72, "steps": [{"from_charge": 0, "to_charge": 1, "G₀W₀'s_level_with_the_atoms_held_eV": 1.03, "r²SCAN's_relaxation_energy_eV": 1.97, "change_in_a_larger_supercell_eV": -0.07}]}}}}, "HSE06": {"method": {"name": "HSE06 supercell at one k-point, with the atoms relaxed from where r²SCAN left them after a search in PBEsol, and corrected for its size, with r²SCAN's changes of energy in a larger supercell of 130 atoms", "program": "Our DFT code, after the semilocal runs in VASP 6.6.1, with our own scripts for the search, the relaxations and the size correction", "known_error": "As it's run here, against 9 measured levels of interstitials (all in Si or Ge), this method was 0.13 eV off on average, or 12% of the gap (28% at worst), where guessing mid-gap is 26% off. Any that it didn't find in the gap (2) count as at its edge. That missed our pass mark, since it lacked over a fifth of the levels. It gave no value for 1 more. As it's run here, against 33 measured levels of 4d and 5d metals on a site (21 in Si or Ge), this method was 0.12 eV off on average, or 10% of the gap (32% at worst), and mostly too high, where guessing mid-gap is 26% off. Any that it didn't find in the gap (6) count as at its edge. That passed our mark. The tests of the method as it's run here weren't blind: the calculation, and our rules for which values count, were refined after results on those cases had been seen, though nothing was fitted to them."}, "values": {"host_band_gap_eV": 4.16, "stable_charges": [4, 3, 2, 0], "further_charges_may_be_stable": true, "transition_levels": [{"charges": "+4/+3", "above_valence_band_eV": 0.25, "below_conduction_band_eV": 3.91}, {"charges": "+3/+2", "above_valence_band_eV": 0.28, "below_conduction_band_eV": 3.88}, {"charges": "+2/0", "above_valence_band_eV": 3.09, "below_conduction_band_eV": 1.07}]}}, "DD-RSH-CAM": {"method": {"name": "DD-RSH-CAM supercell at one k-point, with the atoms relaxed from where r²SCAN left them after a search in PBEsol, and corrected for its size, with r²SCAN's changes of energy in a larger supercell of 130 atoms", "program": "Our DFT code, after the semilocal runs in VASP 6.6.1, with our own scripts for the search, the relaxations and the size correction", "known_error": "As it's run here, against 9 measured levels of interstitials (all in Si or Ge), this method was 0.23 eV off on average, or 20% of the gap (54% at worst), and mostly too high, where guessing mid-gap is 26% off. Any that it didn't find in the gap (2) count as at its edge. That missed our pass mark, since it lacked over a fifth of the levels. It gave no value for 1 more. As it's run here, against 31 measured levels of 4d and 5d metals on a site (21 in Si or Ge), this method was 0.17 eV off on average, or 13% of the gap (32% at worst), and mostly too high, where guessing mid-gap is 25% off. Any that it didn't find in the gap (6) count as at its edge. That passed our mark. It gave no value for 2 more. The tests of the method as it's run here weren't blind: the calculation, and our rules for which values count, were refined after results on those cases had been seen, though nothing was fitted to them."}, "values": {"host_band_gap_eV": 5.19, "stable_charges": [4, 2, 1, 0], "further_charges_may_be_stable": true, "transition_levels": [{"charges": "+4/+2", "above_valence_band_eV": 0.91, "below_conduction_band_eV": 4.28}, {"charges": "+2/+1", "above_valence_band_eV": 3.54, "below_conduction_band_eV": 1.65}, {"charges": "+1/0", "above_valence_band_eV": 3.66, "below_conduction_band_eV": 1.53}], "capture_of_a_carrier": {"charge_before": 1, "captures": "hole", "zero_phonon_line_eV": 3.54, "relaxation_energy_eV": 1.62, "mean_phonon_energy_meV": 61, "huang_rhys_factor": null, "classical_barrier_to_nonradiative_capture_eV": 0.57, "emission_peak_if_radiative_eV": 1.92, "emission_width_at_300_K_eV": 0.81}}}}, "formation_energy_from_the_elements_in_mid_gap": {"about": "The guest comes from its element at 0 K, and any atom that it replaces returns to its own, so no compound limits their chemical potentials. The Fermi level is in the middle of HSE06's gap, and each method has its own lowest charge there. The elements have r²SCAN's structures and magnetic orders in each method, but for weak moments and moves worth under 0.05 eV, and any change that r²SCAN found in a larger supercell is added in each. Unless it's noted otherwise, the r²SCAN and rev-vdW-DF2 values are VASP's, shifted by our DFT code's difference from it on single points in r²SCAN. The HSE06 value comes from the same code and supercells as its levels, with no dispersion forces. The rev-vdW-DF2 value comes from single points in VASP on r²SCAN's structures and spins, at each charge within 0.5 eV of the lowest in r²SCAN. HSE06's and rev-vdW-DF2's formation energies haven't been checked against measurements. HSE06's value rests on elemental Pd, and a hybrid is poorly suited to a metal with partly filled d bands. The shift of VASP's values is 0.50 eV downwards.", "r²SCAN": {"program": "VASP, shifted towards our DFT code", "charge": 2, "energy_eV": 3.57}, "HSE06": {"program": "our DFT code", "charge": 2, "energy_eV": 3.3, "by_charge_with_fermi_level_at_valence_band_top_eV": {"+4": -1.39, "+3": -1.14, "+2": -0.86, "0": 5.32}}, "rev-vdW-DF2": {"program": "VASP, shifted towards our DFT code", "charge": 2, "energy_eV": 3.71}, "agreement": {"on_the_sign": "they agree", "spread_eV": 0.41, "spread_as_percent_of_the_mean_size": 12}}, "explaining_quantities": {"about": "These are for the first supercell, and the charges that came out stable, except those whose energy is only an estimate. Each functional relaxes from the last one's structure, and stops once it's predicted to gain under 8 meV more (16 in r²SCAN, after its first step), so distances may be a few hundredths of an Å off its own minimum, or still the last one's. One k-point can split bonds that should be equal, by as much as 6% for a soft centre in a narrow gap, and so a splitting of that size doesn't show a real distortion. A guest's move off its site may be false too. Orbitals are Kohn–Sham ones at the supercell's one k-point, which misses the band edges, and count from that functional's own valence-band top with no correction for the cell's charge, so they aren't transition levels. The nearest atoms needn't all be bonded.", "host_band_edges_on_r²SCAN's_structure_with_the_mean_potentials_aligned": {"r²SCAN": {"valence_band_top_eV": 0.0, "conduction_band_bottom_eV": 2.83}, "HSE06": {"valence_band_top_eV": -0.73, "conduction_band_bottom_eV": 3.23}}, "host_static_permittivity_in_r²SCAN_principal_values": [23.8, 46.5, 46.5], "r²SCAN": {"moments_and_shares": "within VASP's atomic spheres", "by_charge": {"+4": {"nearest_atoms_Å": {"O": [1.95, 1.95, 1.95, 1.95]}, "largest_move_of_a_host_atom_Å": 0.63, "the_cell's_moment_μB": 2, "moment_on_the_guest_μB": 0.37, "highest_filled_orbital": {"eV": -0.13, "percent_on_the_guest": 3}, "lowest_empty_orbital": {"eV": 0.2, "percent_on_the_guest": 23}}, "+3": {"nearest_atoms_Å": {"O": [1.94, 1.94, 2.01, 2.01]}, "largest_move_of_a_host_atom_Å": 0.62, "the_cell's_moment_μB": 1, "moment_on_the_guest_μB": 0.25, "highest_filled_orbital": {"eV": 0.0, "percent_on_the_guest": 18}, "lowest_empty_orbital": {"eV": 0.27, "percent_on_the_guest": 30}}, "+2": {"nearest_atoms_Å": {"O": [2.01, 2.01, 2.02, 2.02]}, "largest_move_of_a_host_atom_Å": 0.58, "the_cell's_moment_μB": 0, "highest_filled_orbital": {"eV": 0.03, "percent_on_the_guest": 25}, "lowest_empty_orbital": {"eV": 2.74, "percent_on_the_guest": 1}}, "+1": {"nearest_atoms_Å": {"O": [2.13, 2.14, 2.15, 2.15], "Ba": [2.58, 2.59]}, "largest_move_of_a_host_atom_Å": 0.58, "the_cell's_moment_μB": 1, "moment_on_the_guest_μB": 0.61, "highest_filled_orbital": {"eV": 1.96, "percent_on_the_guest": 54}, "lowest_empty_orbital": {"eV": 2.86, "percent_on_the_guest": 2}}, "0": {"nearest_atoms_Å": {"O": [1.98, 2.04], "Ti": [2.33], "Ba": [2.63]}, "largest_move_of_a_host_atom_Å": 0.6, "the_cell's_moment_μB": 0, "highest_filled_orbital": {"eV": 1.03, "percent_on_the_guest": 56}, "lowest_empty_orbital": {"eV": 2.85, "percent_on_the_guest": 1}}}}, "HSE06": {"moments_and_shares": "Hirshfeld's and Voronoi's, in our DFT code", "by_charge": {"+4": {"nearest_atoms_Å": {"O": [1.91, 1.92, 1.92, 1.92]}, "largest_move_of_a_host_atom_Å": 0.68, "the_cell's_moment_μB": 2, "moment_on_the_guest_μB": 0.48, "highest_filled_orbital": {"eV": -0.04, "percent_on_the_guest": 1}, "lowest_empty_orbital": {"eV": 1.2, "percent_on_the_guest": 23}}, "+3": {"nearest_atoms_Å": {"O": [1.9, 1.91, 2.0, 2.0]}, "largest_move_of_a_host_atom_Å": 0.66, "the_cell's_moment_μB": 1, "moment_on_the_guest_μB": 0.35, "highest_filled_orbital": {"eV": -0.05, "percent_on_the_guest": 7}, "lowest_empty_orbital": {"eV": 1.37, "percent_on_the_guest": 33}}, "+2": {"nearest_atoms_Å": {"O": [2.0, 2.0, 2.01, 2.01]}, "largest_move_of_a_host_atom_Å": 0.63, "the_cell's_moment_μB": 0, "highest_filled_orbital": {"eV": 0.04, "percent_on_the_guest": 19}, "lowest_empty_orbital": {"eV": 4.19, "percent_on_the_guest": 1}}, "0": {"nearest_atoms_Å": {"O": [1.98, 2.04], "Ti": [2.33], "Ba": [2.61]}, "largest_move_of_a_host_atom_Å": 0.66, "the_cell's_moment_μB": 0, "highest_filled_orbital": {"eV": 1.25, "percent_on_the_guest": 50}, "lowest_empty_orbital": {"eV": 4.23, "percent_on_the_guest": 1}}}}, "DD-RSH-CAM": {"moments_and_shares": "Hirshfeld's and Voronoi's, in our DFT code", "by_charge": {"+4": {"nearest_atoms_Å": {"O": [1.94, 1.94, 1.95, 1.95]}, "largest_move_of_a_host_atom_Å": 0.68, "the_cell's_moment_μB": 2, "moment_on_the_guest_μB": 0.23, "highest_filled_orbital": {"eV": -0.02, "percent_on_the_guest": 3}, "lowest_empty_orbital": {"eV": 2.72, "percent_on_the_guest": 12}}, "+2": {"nearest_atoms_Å": {"O": [1.98, 1.99, 2.0, 2.0]}, "largest_move_of_a_host_atom_Å": 0.63, "the_cell's_moment_μB": 0, "highest_filled_orbital": {"eV": -0.03, "percent_on_the_guest": 17}, "lowest_empty_orbital": {"eV": 5.2, "percent_on_the_guest": 1}}, "+1": {"nearest_atoms_Å": {"O": [2.14, 2.14, 2.14, 2.14], "Ba": [2.57, 2.57]}, "largest_move_of_a_host_atom_Å": 0.59, "the_cell's_moment_μB": 1, "moment_on_the_guest_μB": 0.67, "highest_filled_orbital": {"eV": 1.67, "percent_on_the_guest": 40}, "lowest_empty_orbital": {"eV": 5.37, "percent_on_the_guest": 1}}, "0": {"nearest_atoms_Å": {"O": [1.98, 2.02], "Ti": [2.3], "Ba": [2.63]}, "largest_move_of_a_host_atom_Å": 0.63, "the_cell's_moment_μB": 0, "highest_filled_orbital": {"eV": 1.45, "percent_on_the_guest": 51}, "lowest_empty_orbital": {"eV": 5.26, "percent_on_the_guest": 1}}}}}, "structure": {"host": {"relaxed_in": "r²SCAN", "relaxed_by": "our DFT code", "cell": {"a": 5.68, "c": 6.994}, "sites": [["Ba", "3a", 0, 0, 0], ["Ti", "3a", 0, 0, 0.4865], ["O", "9b", 0.1634, 0.8366, 0.3496]], "starting_structure": "a measured one from the Crystallography Open Database"}, "defect_in_r²SCAN": {"supercell_vectors_Å": [[-5.68, 6.558, -4.663], [2.84, 8.198, 4.663], [5.68, 6.558, -4.663]], "the_16_nearest_atoms_from_the_guest_by_charge_Å": {"+4": [["O", -0.02, -1.59, 1.13], ["O", -0.01, 1.61, -1.1], ["O", -1.39, -0.78, -1.12], ["O", 1.36, 0.8, 1.15], ["Ba", -1.87, 1.09, 1.44], ["Ba", 1.85, -1.07, -1.53], ["Ti", 1.56, -0.9, 2.39], ["Ti", 1.54, 2.58, -0.08], ["Ti", -1.44, -2.64, -0.09], ["Ti", -1.44, 0.84, -2.53], ["O", -0.01, 0.01, -3.41], ["O", 2.77, -1.6, 1.17], ["O", 2.77, 1.66, -1.13], ["O", -0.02, -3.23, -1.15], ["O", -0.04, 0.02, 3.47], ["O", -0.05, 3.29, 1.19]], "+3": [["O", -1.35, 0.8, 1.14], ["O", 1.38, -0.79, -1.12], ["O", 0.02, 1.63, -1.18], ["O", 0.04, -1.62, 1.19], ["Ba", 1.9, 1.0, 1.47], ["Ba", -1.83, -1.04, -1.56], ["Ti", -1.5, -0.95, 2.35], ["Ti", -1.52, 2.53, -0.12], ["Ti", 1.42, -2.62, -0.07], ["Ti", 1.4, 0.82, -2.54], ["O", -2.77, -1.61, 1.18], ["O", 0.03, -3.22, -1.14], ["O", -2.78, 1.64, -1.15], ["O", 0.07, 3.22, 1.18], ["O", 0.02, -0.03, -3.49], ["O", 0.05, 0.04, 3.53]], "+2": [["O", 1.41, 0.84, 1.17], ["O", -0.02, -1.65, 1.15], ["O", -1.45, -0.8, -1.16], ["O", -0.03, 1.66, -1.15], ["Ba", -1.87, 1.07, 1.38], ["Ba", 1.81, -1.05, -1.54], ["Ti", 1.5, -0.87, 2.29], ["Ti", 1.49, 2.5, -0.14], ["Ti", -1.41, -2.58, -0.14], ["Ti", -1.41, 0.81, -2.52], ["O", 2.77, -1.62, 1.16], ["O", 2.77, 1.67, -1.18], ["O", -0.02, 0.01, -3.45], ["O", -0.08, 0.03, 3.47], ["O", -0.03, -3.26, -1.19], ["O", -0.09, 3.32, 1.19]], "+1": [["O", -1.53, -0.86, -1.21], ["O", -0.03, -1.74, 1.25], ["O", -0.02, 1.78, -1.21], ["O", 1.49, 0.92, 1.25], ["Ba", 1.88, -1.02, -1.43], ["Ba", -1.79, 1.09, 1.52], ["Ti", -1.3, -2.45, -0.01], ["Ti", -1.31, 0.87, -2.36], ["Ti", 1.56, 2.46, 0.04], ["Ti", 1.56, -0.84, 2.4], ["O", -0.01, 0.06, -3.4], ["O", -0.01, -3.22, -1.11], ["O", 2.81, -1.59, 1.21], ["O", 2.81, 1.67, -1.11], ["O", -0.06, 0.07, 3.5], ["O", -2.89, -1.56, 1.26]], "0": [["O", 0.59, 1.82, -0.54], ["O", -1.31, -1.47, -0.53], ["Ti", -1.2, 0.47, -1.94], ["Ba", 2.14, -1.43, -0.52], ["Ba", -1.24, 0.53, 2.26], ["O", 1.77, 0.45, 1.92], ["O", 0.34, -2.02, 1.91], ["O", 0.27, -0.35, -2.81], ["Ti", 1.88, 1.99, 0.74], ["O", -2.54, 1.29, -0.51], ["Ti", -0.98, -2.82, 0.69], ["O", 3.23, 1.24, -0.38], ["O", 0.32, 2.92, 1.97], ["O", 0.33, -3.65, -0.38], ["O", -1.11, 2.08, -2.83], ["O", -2.51, -1.98, 1.94]]}}}, "notes": {"on all the methods": ["Charges from +4 to 0 were calculated, in a supercell of 60 atoms whose images lie 9.8 Å apart. There, at one mean-value k-point, away from Γ, VASP relaxed 160 defect structures with PBEsol, and then, with r²SCAN, the best at each charge that the defect held. A relaxation stops, often at its first step in the second functional, once it is predicted to gain under 4 meV more in the first or 8 meV in the second (16 after its first step), and that gain is counted. One that runs out of steps may have up to 50 meV left. The size correction (after Kumagai and Oba) uses a static permittivity of 24 to 47 by axis. Of the structures in PBEsol, 120 began from random places, at charges of +4, +3, +2, +1 and 0. An earlier best structure at each such charge was also relaxed further in PBEsol, towards a tolerance of 0.2 meV. Where PBEsol left other forms near the best there, the lowest few were relaxed in r²SCAN too. Last, four in PBEsol began from the best structure of a nearby charge. That stage, with its finds carried to nearby charges, lowered the first supercell's own state by 0.11 eV at +4, 0.17 eV at +3 and 0.15 eV at +2. Since the first supercell's size can decide between close structures, five more of them, at charges of +4, +1 and 0, were relaxed in r²SCAN in a larger one too. No clearly lower state came of that.", "Only its likeliest places and some random ones were calculated, so a lower one may have been missed.", "A guest that takes a host atom's site, and leaves that atom between the others, can count as this defect too, but the search often misses such forms. The values aren't compared with those of the two as separate defects, which may cost less.", "Only the nearest neighbours are listed, so longer bonds may be left out.", "Every value leaves out spin–orbit coupling, which in r²SCAN hardly changes the host's gap.", "The host was relaxed with its symmetry kept. On a coarser k-mesh that both codes took, VASP's gap with the supercell's PAW files differs from our DFT code's in HSE06 by −0.079 eV (−2.0%), and in DD-RSH-CAM by −0.089 eV (−1.8%). The conduction-band bottom is set by our DFT code's gap, so depths below it from VASP's cells would change by as much against VASP's own.", "DD-RSH-CAM's share of exact exchange comes from the electronic permittivity in r²SCAN, and wasn't made self-consistent. Fitted to the screening in the random-phase approximation on r²SCAN's bands, its inverse range is 1.46 Å⁻¹.", "The search can still miss a lower structure. In 91 settled defects of a random sample, twelve further random starting structures at each charge that they held lowered the least energy at some Fermi level by over 0.1 eV in 11, in r²SCAN's first supercell. The median of those falls was 0.4 eV (17% of the gap), and the largest 1.9 eV. Counting unstable charges too, 27 of 424 states fell by over 0.1 eV. This record's search had one more round than was tested there, and how often that still misses a structure wasn't measured.", "At a charge of +4, +3 and +2, the search's last stage replaced its earlier state, for a gain of under 0.5 eV. That earlier state could still be the lower in a larger supercell or a hybrid.", "To scale any error here, 0.1 eV is 2.5% of this crystal's gap in HSE06. The tests and other runs of ours that the methods' notes cite mostly used earlier builds of the programs."], "on r²SCAN": ["Aligned by the mean electrostatic potential, HSE06's valence-band top lies 0.73 eV below r²SCAN's, and its conduction-band bottom 0.41 eV above r²SCAN's, whose gap is 2.83 eV with the supercell's settings. Unless it is said below, a deep level stays put while those edges move, so its depth changes by that edge's shift.", "With r²SCAN, VASP also relaxed the states that are stable or nearly so in a larger supercell, of 130 atoms whose images lie 12.7 Å apart, and corrected them likewise. That changed their energies by +0.27 eV at +4, +0.20 eV at +3, +0.06 eV at +2, −0.02 eV at +1 and −0.09 eV at 0. The results include those changes, while the structures and the relaxation that follows a capture are the first cell's. Any other charge takes the change of the nearest one that was repeated. Counting from the valence-band top, the first cell alone gave (+4/+3) at 0.58 eV; (+3/+2) at 0.73 eV; (+2/+1) at 3.10 eV; (+1/0) at 3.15 eV. A still larger cell might move (+3/+2) by up to as much again, either way.", "At a charge of +2, it has 4 O at 2.02 Å. At a charge of +1, with one unpaired electron and 57% of the atoms' spin on one Pd, it has 4 O at 2.14 Å and 2 Ba at 2.58 Å. At a charge of +3, with one unpaired electron and 69% of the atoms' spin on one Pd and two O, it has 4 O at 1.94 to 2.01 Å. At a charge of +4, with two unpaired electrons and 62% of the atoms' spin on one Pd and four O, it has 4 O at 1.95 Å. At a charge of 0, it has 2 O at 1.98 to 2.04 Å and 1 Ti at 2.33 Å.", "At a charge of +1 the defect can capture a hole from the valence-band top, which frees 3.02 eV. The atoms then move, by 4.2 amu^½ Å in mass-weighted distance, and give 1.20 eV to phonons, so the emission peaks at 1.82 eV. Of that relaxation, 0.40 eV is the correction for the cell's size, mostly for the ions' polarisation beyond it. The motion and its forces are only those within the cell. By the forces that set off that motion, the phonons' mean energy is 61 meV, and so the Huang–Rhys factor is 20. That makes the band 0.64 eV wide at half its height in the cold, and 0.70 eV at 300 K. The two states' parabolas cross 0.70 eV up, which is the classical barrier to capture without light. Any error in HSE06's gap passes into these energies. Stiff modes rule the phonons' mean energy, so the Huang–Rhys factor is a lower bound. This isn't the light of a transition within Pd's own d or f shells, which wasn't calculated. The hole is taken from its band's edge, though by this method it first traps itself in this crystal, by 0.28 eV, which would lower the zero-phonon line by as much. In our tests of an earlier version of this method in GaN, emission peaks were 0.15 to 0.9 eV too low, or 4 to 26% of its gap.", "Where Pd has a partly filled d or f shell, its levels are less sure, since r²SCAN misplaces such a shell. No run was made at a negative charge, since the search stops where PBEsol shows no level of the defect's own for more electrons, so such a state isn't ruled out.", "With the Fermi level less than 0.37 eV above the valence-band top its energy is below zero, so it would form until it had pushed the Fermi level back.", "The level (+4/+3) lies inside r²SCAN's own valence band, and would leave the gap if it moved with that edge to HSE06's. The level (+3/+2) lies inside r²SCAN's own valence band, and would leave the gap if it moved with that edge to HSE06's. The charges +3 and +1 are stable by 0.04 eV at most, which is within this method's error, so they may not all be stable. In such a compound of Ti, HSE06's gap may be too wide as well as too narrow, and the levels' depths err with it. The edges' error also passes into the formation energies of charged states, and of those with a shallow or localised carrier.", "The chemical potentials rest on energies at 0 K in r²SCAN, by our DFT code, of the elements, the host and any competing phases, each relaxed within its symmetry and searched for lower magnetic states in small cells. Those phases were picked from lists of known and predicted crystals by earlier calculations and learned potentials' estimates, so one may have been missed. Unmeasured cells that seem to be only the host with a little of the guest weren't counted.", "No charge more positive than +4 was calculated, though it may reach one, so a level may be missing, and the formation energy too high."], "on HSE06": ["Our DFT code then relaxed the perfect cell and six of the defect's structures in HSE06, on the same lattice. The perfect cell's atoms moved by up to 0.04 Å, which gained 0.23 eV, and the defect's structures were given the same moves beforehand. The valence-band top and the gap of 4.16 eV are HSE06's by our DFT code for the crystal's own cell, whose atoms were relaxed likewise, but on a k-mesh and with its symmetry kept. That widened the gap by 0.20 eV.", "At each structure's end our DFT code searched for a lower electronic state, with the net spin free. The atoms were held in that search, so it can miss a state that is lower only once they have moved. For the states that count it found none more than 0.03 eV lower.", "With r²SCAN, VASP also relaxed the states that are stable or nearly so in a larger supercell, of 130 atoms whose images lie 12.7 Å apart, and corrected them likewise. That changed their energies by +0.27 eV at +4, +0.20 eV at +3, +0.06 eV at +2, −0.02 eV at +1 and −0.09 eV at 0. HSE06 wasn't run in that cell, and its energies at those charges are given the same changes. A still larger cell might move a level by up to as much again, either way. Any other charge takes the change of the nearest one that was repeated.", "As the Fermi level rises through the gap, the defect's charge goes from +4 to +3, then +2, then 0. (+4/+3) lies 0.25 eV above the valence-band top and 3.91 eV below the conduction-band bottom. (+3/+2) lies 0.28 eV above the valence-band top and 3.88 eV below the conduction-band bottom. (+2/0) lies 3.09 eV above the valence-band top and 1.07 eV below the conduction-band bottom. It takes more than one electron at once, but there the charge +1 lies 0.01 eV higher, so near that a negative U isn't shown. No negative state was found to be stable in the gap.", "Counting from the valence-band top, the study from r²SCAN's energies, in HSE06's gap of 3.96 eV on r²SCAN's structure, has (+4/+3) at 0.51 eV; (+3/+2) at 0.59 eV; (+2/+1) at 3.02 eV; (+1/0) at 3.08 eV.", "At a charge of +2, it has 4 O at 2.01 Å. At a charge of +3, with one unpaired electron and 88% of the atoms' spin on one Pd and two O, it has 4 O at 1.90 to 2.00 Å. At a charge of +4, with two unpaired electrons and 82% of the atoms' spin on one Pd and four O, it has 4 O at 1.92 Å. At a charge of 0, it has 2 O at 1.98 to 2.04 Å and 1 Ti at 2.33 Å.", "The defect's own relaxation in HSE06 gained 0.20 eV at +4, 0.14 eV at +3, 0.07 eV at +2, 0.23 eV at +1 and 0.24 eV at 0.", "The following capture's numbers are only for information, and aren't settled, since one of its two states isn't counted as stable. At a charge of 0 the defect can capture a hole from the valence-band top, which frees 3.08 eV. The atoms then move, by 12.4 amu^½ Å in mass-weighted distance, and give 2.05 eV to phonons, so the emission peaks at 1.02 eV. Of that relaxation, 0.42 eV is the correction for the cell's size, mostly for the ions' polarisation beyond it. The motion and its forces are only those within the cell. By the forces that set off that motion, the phonons' mean energy is 32 meV, and so the Huang–Rhys factor is 64. That makes the band 0.60 eV wide at half its height in the cold, and 0.81 eV at 300 K. The two states' parabolas cross 0.13 eV up, which is the classical barrier to capture without light. Any error in HSE06's gap passes into these energies. This capture is at the level (+1/0), 3.08 eV above the valence-band top and 1.08 eV below the conduction-band bottom. That isn't among the levels above, since the state at a charge of +1 misses being stable by 0.01 eV where it comes nearest. In that state, with one unpaired electron and 59% of the atoms' spin on one Pd, it has 4 O at 2.14 Å and 2 Ba at 2.57 Å.", "Where Pd has a partly filled d or f shell, its levels are less sure, since its starting structures and spins come from semilocal functionals, and a hybrid too can misplace such a shell. No run was made at a negative charge, since the search stops where PBEsol shows no level of the defect's own for more electrons, so such a state isn't ruled out. That near the valence-band top, and at so high a charge, (+4/+3) and (+3/+2) may not lie in the gap at all, given the error of the correction for the cell's size.", "The charge +3 is stable by only 0.02 eV, which is within this method's error, so it may not be stable at all. In such a compound of Ti, HSE06's gap may be too wide as well as too narrow, and the levels' depths err with it.", "The search can miss holes that are trapped on separate anions, and the hybrid was given a further start for them only where its notes say so, on one choice of atoms. So a state with several holes may lie lower than any here, by some tenths of an eV or more, which would move or add levels on the valence band's side."], "on DD-RSH-CAM": ["Our DFT code then relaxed the perfect cell and six of the defect's structures in DD-RSH-CAM, on the same lattice. The perfect cell's atoms moved by up to 0.04 Å, which gained 0.33 eV, and the defect's structures were given the same moves beforehand. The valence-band top and the gap of 5.19 eV are DD-RSH-CAM's by our DFT code for the crystal's own cell, whose atoms were relaxed likewise, but on a k-mesh and with its symmetry kept. That widened the gap by 0.26 eV. DD-RSH-CAM's share of exact exchange falls from 100% at short range to 19% at long range, which is the inverse of the crystal's electronic permittivity, and is half way between at 0.3 Å. Where a band edge is made of d levels whose shell isn't full, DD-RSH-CAM's gap can be far too wide: by 1 to 3 eV in the monoxides from MnO to NiO (Liu et al., 2020, J. Phys.: Condens. Matter 32, 015502). In our tests it is 0.7 eV too wide in TiO₂, whose shell is empty, and in LiCoO₂, whose cobalt has no moment, it is 6.5 eV where HSE06 gives 4.2.", "At each structure's end our DFT code searched for a lower electronic state, with the net spin free. The atoms were held in that search, so it can miss a state that is lower only once they have moved. For the states that count it found none more than 0.03 eV lower.", "With r²SCAN, VASP also relaxed the states that are stable or nearly so in a larger supercell, of 130 atoms whose images lie 12.7 Å apart, and corrected them likewise. That changed their energies by +0.27 eV at +4, +0.20 eV at +3, +0.06 eV at +2, −0.02 eV at +1 and −0.09 eV at 0. DD-RSH-CAM wasn't run in that cell, and its energies at those charges are given the same changes. A still larger cell might move a level by up to as much again, either way. Any other charge takes the change of the nearest one that was repeated.", "As the Fermi level rises through the gap, the defect's charge goes from +4 to +2, then +1, then 0. (+4/+2) lies 0.91 eV above the valence-band top and 4.28 eV below the conduction-band bottom. It takes more than one electron at once (negative U), and there the charge +3 lies 0.11 eV higher. (+2/+1) lies 3.54 eV above the valence-band top and 1.65 eV below the conduction-band bottom. (+1/0) lies 3.66 eV above the valence-band top and 1.53 eV below the conduction-band bottom. No negative state was found to be stable in the gap.", "Counting from the valence-band top, the study from r²SCAN's energies, in HSE06's gap of 4.0 eV, has (+4/+3) at 0.51 eV; (+3/+2) at 0.59 eV; (+2/+1) at 3.02 eV; (+1/0) at 3.08 eV. That puts (+4/+3) 3.45 eV, (+3/+2) 3.37 eV, (+2/+1) 0.94 eV and (+1/0) 0.88 eV below HSE06's conduction-band bottom.", "At a charge of +2, it has 4 O at 1.99 Å. At a charge of +1, with one unpaired electron and 59% of the atoms' spin on one Pd, it has 4 O at 2.14 Å and 2 Ba at 2.57 Å. At a charge of +4, with two unpaired electrons and 69% of the atoms' spin on two O, it has 4 O at 1.95 Å. At a charge of 0, it has 2 O at 1.98 to 2.02 Å and 1 Ti at 2.30 Å.", "The defect's own relaxation in DD-RSH-CAM gained 0.54 eV at +4, 0.32 eV at +3, 0.13 eV at +2, 0.32 eV at +1 and 0.38 eV at 0.", "At a charge of +1 the defect can capture a hole from the valence-band top, which frees 3.54 eV. The atoms then move, by 6.2 amu^½ Å in mass-weighted distance, and give 1.62 eV to phonons, so the emission peaks at 1.92 eV. Of that relaxation, 0.44 eV is the correction for the cell's size, mostly for the ions' polarisation beyond it. The motion and its forces are only those within the cell. By the forces that set off that motion, the phonons' mean energy is 61 meV. That makes the band 0.74 eV wide at half its height in the cold, and 0.81 eV at 300 K. The two states' parabolas cross 0.57 eV up, which is the classical barrier to capture without light. Any error in DD-RSH-CAM's gap passes into these energies. Stiff modes rule the phonons' mean energy, and far softer ones the atoms' motion, so that Huang–Rhys factor can't be trusted. This isn't the light of a transition within Pd's own d or f shells, which wasn't calculated. This hybrid's light, as it's calculated here, wasn't checked against measurement.", "Where Pd has a partly filled d or f shell, its levels are less sure, since its starting structures and spins come from semilocal functionals, and a hybrid too can misplace such a shell. No run was made at a negative charge, since the search stops where PBEsol shows no level of the defect's own for more electrons, so such a state isn't ruled out.", "The charge +1 is stable by only 0.06 eV, which is within this method's error, so it may not be stable at all.", "The search can miss holes that are trapped on separate anions, and the hybrid was given a further start for them only where its notes say so, on one choice of atoms. So a state with several holes may lie lower than any here, by some tenths of an eV or more, which would move or add levels on the valence band's side.", "No charge more positive than +4 was calculated, though it may reach one, so a level may be missing, and the formation energy too high."]}, "run_times": ["HSE06 single point, with a search for lower states, in our DFT code, 2 runs (60 to 61 atoms): 247 to 413 s each on 8 vCPUs (AMD EPYC, Intel Xeon).", "HSE06 relaxation, with a search for lower states, in our DFT code, 7 runs (60 to 61 atoms): 240 to 1,551 s each on 8 vCPUs (AMD EPYC, Intel Xeon).", "HSE06 band edges of the host in our DFT code (5 atoms): 7 s on 16 vCPUs (AMD EPYC).", "HSE06 relaxation of the host's own cell in our DFT code (5 atoms): 13 s on 8 vCPUs (AMD EPYC).", "HSE06 band edges of the host in our DFT code (5 atoms): 16 s on 8 vCPUs (Intel Xeon).", "DD-RSH-CAM single point, with a search for lower states, in our DFT code, 2 runs (60 to 61 atoms): 291 to 341 s each on 8 vCPUs (AMD EPYC, Intel Xeon).", "DD-RSH-CAM relaxation, with a search for lower states, in our DFT code, 9 runs (60 to 61 atoms): 403 to 3,461 s each on 8 vCPUs (AMD EPYC, Intel Xeon).", "DD-RSH-CAM band edges of the host in our DFT code (5 atoms): 13 s on 16 vCPUs (AMD EPYC).", "DD-RSH-CAM relaxation of the host's own cell in our DFT code (5 atoms): 23 s on 8 vCPUs (AMD EPYC).", "DD-RSH-CAM band edges of the host in our DFT code (5 atoms): 83 s on 8 vCPUs (Intel Xeon).", "HSE06 single point of a reference in our DFT code (1 atoms): 21 s on 8 vCPUs (AMD EPYC).", "r²SCAN single point, with a search for lower states, in our DFT code, 6 runs (60 to 61 atoms): 25 to 335 s each on 8 vCPUs (AMD EPYC, Intel Xeon).", "r²SCAN single point of a reference in our DFT code (1 atoms): 3 s on 8 vCPUs (AMD EPYC).", "G₀W₀ of the host in our DFT code (5 atoms): 6 s on 16 vCPUs (AMD EPYC).", "G₀W₀ of a doped supercell in our DFT code, 2 runs (61 atoms): 57 to 60 s each on 16 vCPUs (AMD EPYC, Intel Xeon)."]}